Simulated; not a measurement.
{"formula": "Ca4Cu3In", "space_group": "Pmm2", "property": "plasma frequency and Fermi velocity", "method": {"name": "r²SCAN", "program": "The DFT code and BoltzTraP2 26.3.1", "known_error": "In our tests on 28 metals, its plasma frequencies missed the measured ones by 13% in the median and were mostly too high, most of all in the magnets Fe and FeSn, at 1.7 and 2.6 times the measured."}, "notes": ["BoltzTraP2 interpolated the bands from 1144 irreducible k-points. The sums over the Fermi surface are at 300 K, without spin–orbit coupling. The plasma frequency is Drude's, unscreened. All electrons are taken to have one mean free path λ, which isn't calculated. Correlations that make electrons heavier are left out."], "structure": {"cell": {"a": 4.173, "b": 4.359, "c": 11.207}, "sites": [["Ca", "1a", 0, 0, 0], ["Ca", "1b", 0, 0.5, 0.3123], ["Ca", "1c", 0.5, 0, 0.5173], ["Ca", "1d", 0.5, 0.5, 0.7861], ["Cu", "1a", 0, 0, 0.7058], ["Cu", "1b", 0, 0.5, 0.5993], ["Cu", "1c", 0.5, 0, 0.2284], ["In", "1d", 0.5, 0.5, 0.0911]], "relaxed_in": "r²SCAN", "starting_structure": "a calculated one from the Alexandria database"}, "values": {"plasma_frequency_eV": 3.9, "rms_fermi_velocity_1e5_m_per_s": 4.9, "resistivity_times_mean_free_path_1e-16_ohm_m2": 17.6, "lowest_plasma_frequency_eV": 3.06, "highest_plasma_frequency_eV": 4.58, "resistivity_times_mean_free_path_along_best_axis_1e-16_ohm_m2": 13.0, "resistivity_times_mean_free_path_along_worst_axis_1e-16_ohm_m2": 26.5}, "ground_state": {"method": "r²SCAN", "program": "dft", "energy_above_hull_meV_per_atom": 77, "magnetic_order": "none"}, "notes_on_the_results": {"notes": ["The plasma frequency is 4.58 eV along b, 3.91 along a and 3.06 along c, with a root mean square of 3.90. On their own k-mesh, these sums have 0.62 states per eV and atom at the Fermi level.", "The resistivity times λ is 13.0 × 10⁻¹⁶ Ω m² along b, 17.8 along a and 26.5 along c, with a harmonic mean of 17.6."]}, "run_times": {"this_property": ["r²SCAN single point with band energies (8 atoms, 240 k-points, bands at 72 k-points): 35 s on 4 vCPUs (AMD EPYC).", "r²SCAN single point with band energies, 6 runs (8 atoms, 240 k-points): from 14 s (bands at 180 k-points) to 31 s (bands at 1,144 k-points) on 16 vCPUs (AMD EPYC), summing to 2.1 min.", "BoltzTraP2, band interpolation and Boltzmann transport, 4 runs (8 atoms): from 5 s (7 bands, 72 irreducible k-points) to 10 s (8 bands, 1,144 irreducible k-points) on 4 vCPUs (AMD EPYC), summing to 25 s.", "Together these used 38 vCPU-minutes."]}}